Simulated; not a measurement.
{"formula": "ZnBeSe2", "space_group": "I-42d", "property": "point defect", "of": {"defect": "Al on Be's site"}, "method": {"name": "HSE06 supercell at one k-point, with the atoms held where r²SCAN left them after a search in PBEsol, and corrected for its size", "program": "VASP 6.6.1, with our DFT code for the band gap and the permittivities, and pydefect 0.10.1 for the correction", "known_error": "Twenty donors' levels were 0.13 eV from measured ones on average, but the eight deeper than 0.1 eV were 0.3 off and the worst 1.2."}, "notes": ["Charges from +1 to −1 were calculated, in a supercell of 48 atoms whose images lie 10.1 Å apart. There, at one mean-value k-point, away from Γ, VASP relaxed eleven defect structures with PBEsol, and then, with r²SCAN, the best at each charge that the defect held. A relaxation stops, often at its first step in the second functional, once it is predicted to gain under 4 meV more in the first or 8 meV in the second, and that gain is counted. One that runs out of steps may have up to 50 meV left. The size correction (after Kumagai and Oba) uses a static permittivity of 8.6 to 8.7 by axis.", "Only the nearest neighbours are listed, so longer bonds may be left out.", "The remaining notes are on the crystal's structure and ground state.", "The gap in r²SCAN is typically 20 to 30% too narrow, by our tests."], "caution": "Some of these results are doubtful; see the notes after them.", "values": {"host_band_gap_eV": 3.61, "stable_charges": [1, -1], "transition_levels": [{"charges": "+1/-1", "above_valence_band_eV": 3.16, "below_conduction_band_eV": 0.45}]}, "structure": {"cell": {"a": 5.434, "c": 10.711}, "sites": [["Zn", "4a", 0, 0, 0], ["Be", "4b", 0, 0, 0.5], ["Se", "8d", 0.2815, 0.25, 0.125]], "relaxed_in": "r²SCAN", "starting_structure": "a calculated one, made by putting other elements into a structure from the Materials Project or the Crystallography Open Database and relaxing it with the learned potential PET-OMat"}, "ground_state": {"method": "r²SCAN", "program": "our DFT code", "energy_above_hull_meV_per_atom": 10, "magnetic_order": "none"}, "notes_on_the_results": {"notes": ["VASP then ran HSE06 on three of the defect's structures and on the perfect cell, with the atoms held. Those are the states that were stable in r²SCAN or might become so, and the hybrid hasn't tested any other charge. The valence-band top is the perfect cell's highest level, moved by r²SCAN's step from its k-point to the true top, and the gap of 3.6 eV is HSE06's by our DFT code.", "As the Fermi level rises through the gap, the defect's charge goes from +1 to −1. (+1/−1) lies 3.16 eV above the valence-band top and 0.45 eV below the conduction-band bottom. It takes more than one electron at once (negative U), and there the charge 0 lies 0.34 eV higher.", "Counting from the valence-band top, the study from r²SCAN's energies, in the same gap, has (+1/−1) at 3.10 eV.", "At a charge of +1, it has 4 Se at 2.36 Å, where Be had 4 Se at 2.25 Å. At a charge of −1, it has 4 Se at 2.39 to 2.70 Å and 2 Zn at 2.61 to 2.71 Å, where Be had 4 Se at 2.25 Å, and lies 0.6 Å off the site, and 2 Zn atoms have moved 0.7 to 0.8 Å towards the defect's site.", "HSE06 often makes so wide a gap too narrow, by a few tenths of an eV or, in the widest, by over 2 eV, so levels may lie further from one edge or both than is given, and one just inside the true gap may be missed."]}, "run_times": {"this_property": ["Our DFT code, r²SCAN single point (8 atoms, 75 k-points): 7 s on 4 vCPUs (AMD EPYC).", "Our DFT code, HSE06 single point with band energies (8 atoms, 32 k-points, bands at 1 k-point): 26 s on 16 vCPUs (AMD EPYC).", "Our DFT code, r²SCAN single point with band energies (8 atoms, 147 k-points, bands at 4 k-points): 8 s on 4 vCPUs (AMD EPYC).", "Our DFT code, r²SCAN DFPT Γ-point phonons, permittivity and Born charges with their ground state (8 atoms, 75 k-points, further k-points of its own for the field's response): 17 s on 16 vCPUs (AMD EPYC).", "pydefect, finite-size charge corrections, 16 runs: 2 to 3 s each on 4 vCPUs, summing to 35 s.", "Its runs, timed or not, include those on the perfect crystal, and the semilocal search for the defect's structures."]}}